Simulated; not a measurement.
{"formula": "Ba2GeAsP", "space_group": "P2_1/m", "property": "Bader charges", "method": {"name": "r²SCAN+rVV10, with Bader's analysis of the density", "program": "our DFT code", "known_error": "In our tests on over 100 crystals, our DFT code's and VASP's mean charges of an element differed by 0.01 e in the median, and by about 0.3 e at most, in perchlorates, where our DFT code's match a calculation with all the electrons."}, "notes": ["A Bader charge is not an oxidation state: in a salt it's usually smaller, and in an alloy it also counts how the atoms share the space.", "Our own script averages the atoms' charges, and gives any maximum of the density on a bond between two like atoms of a non-metal or metalloid to those atoms.", "Electrons between the atoms, as in an electride, count as an atom's unless the density has a maximum there."], "structure": {"cell": {"a": 7.758, "b": 4.476, "c": 8.81, "beta": 90.69}, "sites": [["Ba", "2e", 0.2428, 0.25, 0.4891], ["Ba", "2e", 0.2419, 0.25, 0.0045], ["Ge", "2e", 0.5844, 0.25, 0.2678], ["As", "2e", 0.8949, 0.25, 0.2486], ["P", "2e", 0.5461, 0.25, 0.7624]], "relaxed_in": "r²SCAN+rVV10", "starting_structure": "a calculated one from the Alexandria database"}, "values": {"mean_charges_e": {"Ba": 1.3, "Ge": -0.13, "As": -1.33, "P": -1.15}, "mean_basin_volumes_Å3": {"Ba": 28.9, "Ge": 22.7, "As": 40.3, "P": 32.1}}, "ground_state": {"method": "r²SCAN+rVV10", "program": "our DFT code", "energy_above_hull_meV_per_atom": 95, "magnetic_order": "none"}, "run_times": {"this_property": ["Our DFT code, r²SCAN+rVV10 single point with Bader charges (10 atoms, 288 k-points): 23 s on 16 vCPUs (AMD EPYC)."]}}